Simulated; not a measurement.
{"formula": "CaMgSi", "space_group": "Pnma", "property": "relaxed structure and ground state", "method": {"name": "vdW-DF2", "program": "VASP 6.6.1", "in_general": "The crystal is relaxed with density functional theory in VASP, a plane-wave PAW code, using vdW-DF2, a nonlocal van der Waals functional, with spin. DFT starts from a learned potential's guess (PET-MAD or PET-OMat) where that lies near the starting structure, and from the starting structure too where the guess goes far. A few collinear magnetic orders are tried wherever a moment survives, and the relaxation keeps the starting symmetry unless such an order lowers it. All this is at 0 K, for perfectly ordered crystals, without zero-point energy, spin–orbit coupling or a Hubbard U. VASP gives the energies, forces and stresses, and our own optimiser moves the atoms and the cell, with the stress corrected for the finite cutoff."}, "structure": {"cell": {"a": 7.544, "b": 4.453, "c": 8.382}, "sites": [["Ca", "4c", 0.0211, 0.25, 0.1793], ["Mg", "4c", 0.1425, 0.25, 0.5625], ["Si", "4c", 0.2686, 0.25, 0.8848]], "relaxed_in": "vdW-DF2", "starting_structure": "a measured one from the Crystallography Open Database", "before_relaxation": {"space_group": "Pnma", "cell": {"a": 7.475, "b": 4.427, "c": 8.315}, "sites": [["Ca", "4c", 0.0194, 0.25, 0.1808], ["Mg", "4c", 0.1442, 0.25, 0.5638], ["Si", "4c", 0.2707, 0.25, 0.8856]]}}, "values": {"volume_Å3_per_atom": 23.47, "density_g_per_cm3": 2.18, "formation_energy_eV_per_atom": -0.444, "band_gap_eV": 0.13, "least_direct_gap_eV": 0.19, "magnetic_order": "none"}, "measured": ["Measured at an unlisted temperature: a = 7.475 Å, b = 4.427 Å and c = 8.315 Å (Whalen et al., Chemistry of Materials, 2010; COD 4000954). The relaxed volume is 2.3% larger. In the measured cell, the relaxed fractional coordinates put every atom within 0.02 Å of its measured place."], "notes_on_the_results": {"notes": ["Relaxed CaMgSi: space group Pnma, 12 atoms in the primitive cell, 23.47 Å³ per atom, 2.18 g/cm³", "Neighbours: Ca has 5 Si (1 at 3.09, 2 at 3.17 and 2 at 3.23 Å), 6 Mg (3 at 3.34, 1 at 3.50 and 2 at 3.52 Å) and 2 Ca at 3.75 Å. Mg has 4 Si (2 at 2.76, 1 at 2.85 and 1 at 2.86 Å), 2 Mg at 3.27 Å and 6 Ca (3 at 3.34, 1 at 3.50 and 2 at 3.52 Å). Si has 4 Mg (2 at 2.76, 1 at 2.85 and 1 at 2.86 Å) and 5 Ca (1 at 3.09, 2 at 3.17 and 2 at 3.23 Å).", "Formation energy: −0.444 eV per atom, from fcc Ca (space group Fm-3m), hcp Mg (space group P6_3/mmc) and Si (space group Fd-3m).", "Magnetism: no moments survive from a start with parallel spins.", "Band gap (vdW-DF2): 0.13 eV, indirect, from Γ to the zone-boundary point k = (0, 0.5, 0.5). The least direct gap is 0.19 eV, at Γ. Here k is in the reciprocal axes of the conventional cell."]}, "run_times": {"this_calculation": ["VASP, vdW-DF2 single point, 2 runs (12 atoms): 67 s (16 k-points, spin-polarised, light settings) and 86 s (72 k-points) on 16 vCPUs (AMD EPYC).", "The learned potential PET-OMat, finite-difference Hessian to precondition DFT's relaxation (12 atoms): 7 s on 4 vCPUs (Intel Xeon).", "VASP, vdW-DF2 relaxation (12 atoms, 72 k-points, 4 steps): 4.1 min on 16 vCPUs (Intel Xeon).", "VASP, vdW-DF2 single point with band energies (12 atoms, 72 k-points, bands at 155 k-points): 4.3 min on 16 vCPUs (AMD EPYC).", "Together these used 2.9 vCPU-hours."]}}